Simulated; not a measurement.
{"formula": "Sc5Si3", "space_group": "P6_3/mcm", "property": "surface energy and work function", "of": {"face": "(0 0 0 1)", "termination": "half a plane of Sc, with Sc3Si3 at 1.46 Å beneath it as cut"}, "method": {"name": "r²SCAN on a slab", "program": "dft", "known_error": "In our r²SCAN tests, work functions were 0.2 eV too low on average and up to 0.7 (37 faces of 16 crystals), and five elements' mean surface energies within 21% of measurement; compounds' are untested."}, "notes": ["The surface stress is rough: in our test on one face of a metal, it went from 0.8 to 1.9 N/m with the mesh and the thickness.", "The cut leaves half of one plane on each side, and a face that ends in a whole plane can have very different values.", "The cut breaks 26.0 Sc–Sc (2.92 to 3.49 Å) and 22.3 Sc–Si (2.83 to 3.15 Å) bonds per nm², for the two new faces together.", "The slab is bare and stoichiometric. A learned potential (PET-OMat) chose its cut and starting positions, from which r²SCAN relaxed it. A reconstruction may have been missed, and no other thickness was tried."], "caution": "The crystal's structure or ground state is in some doubt; see the notes after the results.", "structure": {"cell": {"a": 7.888, "c": 5.834}, "sites": [["Sc", "4d", "1/3", "2/3", 0], ["Sc", "6g", 0.242, 0, 0.25], ["Si", "6g", 0.6057, 0, 0.25]], "relaxed_in": "r²SCAN", "starting_structure": "a calculated one from the Materials Project", "slab": {"atoms": 32, "thickness_A": 11.7, "surface_cell": {"a": 7.89, "b": 7.89, "gamma": 120.0}}}, "values": {"surface_energy_J_per_m2": 1.43, "work_function_eV": 2.66, "tensile_surface_stress_averaged_over_directions_N_per_m": 0.0, "outer_atoms_move_out_from_slab_middle_A": {"Sc": -0.12}}, "ground_state": {"method": "r²SCAN", "program": "dft", "energy_above_hull_meV_per_atom": 0, "magnetic_order": "none"}, "notes_on_the_results": {"notes": ["Another cut of this face gives 1.45 J/m², as the mean of its two sides.", "The remaining notes are on the crystal's structure and ground state.", "Learned potentials relaxed some other structures of this formula and put them higher, and DFT didn't calculate them, so one may still be lower."]}, "run_times": {"this_property": ["The learned potential PET-OMat, first guess at the structure, which DFT may not use (16 atoms): 9 s on 4 vCPUs (Intel Xeon).", "The learned potential PET-OMat, screening and relaxations of candidate slabs, 3 runs (at most 112 atoms): from 62 s (1 face) to 4.8 min (12 faces) on 16 vCPUs (AMD EPYC), summing to 7.4 min.", "r²SCAN relaxation in a fixed cell, 6 runs (cell with vacuum): from 81 s (32 atoms, 25 k-points, 4 steps) to 43 min (96 atoms, 12 k-points, 8 steps) on 16 vCPUs, summing to 73 min.", "r²SCAN single point, 10 runs: from 11 s (16 atoms, 588 k-points) to 19 min (96 atoms, 24 k-points, cell with vacuum) on 16 vCPUs (Intel Xeon), summing to 31 min.", "Together these used 30 vCPU-hours.", "These runs were for 6 cuts of its faces together."]}}